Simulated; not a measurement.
{"formula": "Cs3Pu2ZrSe6", "space_group": "C2/m", "property": "orbital make-up of the electronic states", "method": {"name": "r²SCAN+rVV10, with Löwdin's projections of the states", "program": "our DFT code", "known_error": "In our tests on 61 crystals, our DFT code and VASP agreed within 0.05 eV on a centre and 1 point on a share nine times in ten, but another choice of orbitals often changes a share by 10 to 60% of itself, and typically moves a centre by 0.1 eV, or by 0.3 for an early metal's d and 0.7 for a metal's p."}, "notes": ["Our DFT code projects the states on free atoms' orbitals, made orthogonal by Löwdin's method, and our own script averages over energy, so counts and shares are approximate.", "A shell's centre is the mean energy of the middle 80% of its filled states, over all its element's atoms, and its marks are the means around their 10% and 90% points. Its count includes its share of the bonds, so a formally empty shell has one too.", "Energies are from the Fermi level, and states are counted down to −12 eV, or −17 for Cs 5p, Pu 6d, Zr 4d and Se 4p. A shell may have gaps between its marks, so its centre is a mean and needn't be a level. Weight in a distant band can pull a mark far out, and the centre too.", "In reality the 5f states of Pu are much changed by spin–orbit coupling and by correlation, which are left out, so their figures are only a rough guide.", "Densities of states are of both spins, and are converged to about 5%, except beside narrow peaks and in dips. Those at the Fermi level are averaged over about 0.1 eV, so beside a steep edge they take in its tail.", "The empty d shell of Cs isn't projected on, though those of Ca, Sr and Ba are. So the other atoms' figures take in part of that weight, and can read up to about a fifth higher than they would beside one of those three.", "The rest of the states lies in shells that aren't named, such as most elements' outer s, or in no orbital, as between the atoms. Most metals' empty p shells aren't projected on, so their neighbours' counts and shares take in part of that weight.", "The d shell of Pu is wide enough to take in part of the neighbours' states, so its weight in the filled states and at the Fermi level can be too high.", "These states are calculated without spin–orbit coupling, which would split Cs 5p and Se 4p.", "The remaining notes are on the crystal's structure and ground state.", "A partly filled 5f shell has several states in r²SCAN, and a calculation can end in one that is up to 0.1 eV per atom above the lowest, with another gap and another ranking of the magnetic orders. In our tests, r²SCAN's volumes for metals with moments on plutonium ran from 6% too small to 10% too large.", "The ground state's moments on plutonium are the spins alone, without the orbital moments that spin–orbit coupling brings. The real moments on plutonium, and their order, may be quite different, and in many such metals they vanish.", "DFT can miss strong correlation in the 5f bands of plutonium, so the real states at the Fermi level may be quite different.", "r²SCAN+rVV10 can give a metal moments that are too large, or that the real one lacks, and can choose the wrong order."], "caution": "The crystal's structure or ground state is in some doubt; see the notes after the results.", "structure": {"cell": {"a": 7.267, "b": 12.726, "c": 8.646, "beta": 106.55}, "sites": [["Cs", "2a", 0, 0, 0], ["Cs", "4g", 0, 0.3283, 0], ["Pu", "4h", 0, 0.1659, 0.5], ["Zr", "2d", 0, 0.5, 0.5], ["Se", "4i", 0.2483, 0, 0.6887], ["Se", "8j", 0.2179, 0.3441, 0.6857]], "relaxed_in": "r²SCAN+rVV10", "starting_structure": "a calculated one from the Alexandria database"}, "values": {"filled_shells": {"Cs 5p": {"electrons_per_atom": 5.9, "centre_eV": -10.25, "lower_mark_eV": -10.8, "upper_mark_eV": -10.0}, "Pu 6d": {"electrons_per_atom": 1.9, "centre_eV": null, "lower_mark_eV": null, "upper_mark_eV": -2.6}, "Pu 5f": {"electrons_per_atom": 5.5, "centre_eV": -0.99, "lower_mark_eV": -2.2, "upper_mark_eV": -0.5}, "Zr 4d": {"electrons_per_atom": 2.6, "centre_eV": null, "lower_mark_eV": null, "upper_mark_eV": -1.0}, "Se 4p": {"electrons_per_atom": 4.7, "centre_eV": -3.49, "lower_mark_eV": -4.7, "upper_mark_eV": -2.5}}, "states_at_the_fermi_level_per_eV_per_atom": 0.51, "mean_states_per_eV_per_atom_in_ranges_from_the_fermi_level": {"−1.5 to 0 eV": 0.55, "−0.3 to 0 eV": 0.27, "0 to 0.3 eV": 0.51, "0 to 1.5 eV": 0.53}, "shares_at_the_fermi_level_percent": {"Pu 5f": 64, "Zr 4d": 20, "Pu 6d": 7, "Se 4p": 4, "the rest": 5}, "states_at_the_fermi_level_per_eV_per_atom_of_its_element": {"Pu 6d": 0.22, "Pu 5f": 1.97, "Zr 4d": 1.24, "Se 4p": 0.041}}, "ground_state": {"method": "r²SCAN+rVV10", "program": "our DFT code", "energy_above_hull_meV_per_atom": 28, "magnetic_order": "ferromagnetic", "kind_of_order_is_decided_in_this_method": false}, "notes_on_the_results": {"notes": ["Part of Pu 6d lies far down, among the s bands, which pull its lower mark down to −13.7 eV, and can pull its centre too, which comes out at −5.44 eV, so neither is given as a value.", "Part of Zr 4d lies far down, among the s bands, which pull its lower mark down to −8.7 eV, and can pull its centre too, which comes out at −3.79 eV, so neither is given as a value.", "Within 1.5 eV of the Fermi level the density of states, per eV and atom and averaged over about 0.1 eV, is highest (1.51) at −0.65 eV. It stays above half of that from −0.78 to −0.53 eV. Within 1.5 eV of the Fermi level it is lowest (0.009) at +1.20 eV.", "The remaining notes are on the crystal's structure and ground state.", "The magnetic order is undecided, since the lowest states are too close to rank with confidence."]}, "run_times": {"this_property": ["Our DFT code, r²SCAN+rVV10 single point with density of states (12 atoms, 180 k-points, 968-point k-mesh for the density of states, spin-polarised): 2.0 min on 16 vCPUs (AMD EPYC)."]}}